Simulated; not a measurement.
{"formula": "As2Se3", "space_group": "C2/m", "property": "point defect", "of": {"defect": "Ge on As's site", "site": ["As", "4i", 0.2955, 0, 0.8623]}, "method": {"name": "r²SCAN+rVV10 supercell at one k-point, searched from several starting structures in PBEsol, corrected for its size, and set against HSE06's band edges, with the energies of the states that are stable or nearly so from a larger supercell of 100 atoms", "program": "VASP 6.6.1, with our DFT code for the band edges and the permittivity, and pydefect 0.10.1 for the correction", "known_error": "Twenty donors' levels were 0.15 eV from measured ones on average, but the seven deeper than 0.1 eV were 0.4 off and the worst 1.4; formation energies were 0.5 eV off for Schottky and Frenkel pairs, nearly all in halides, and a like calculation of neutral oxygen vacancies was 0.8 eV off; those tests had no larger supercell."}, "notes": ["The remaining notes are on the crystal's structure and ground state.", "The measured crystal that matches it was made under high pressure, and may be only metastable at normal pressure.", "A real form can lie above another if it is made at high pressure or temperature. DFT can also misrank two forms, as r²SCAN puts rutile above anatase, and hcp Co above bcc."], "caution": "Some of these results are doubtful; see the notes after them.", "structure": {"cell": {"a": 13.679, "b": 3.734, "c": 9.503, "beta": 94.74}, "sites": [["As", "4i", 0.1154, 0, 0.4328], ["As", "4i", 0.2955, 0, 0.8623], ["Se", "4i", 0.1309, 0, 0.9661], ["Se", "4i", 0.2728, 0, 0.3346], ["Se", "4i", 0.4665, 0, 0.7111]], "relaxed_in": "r²SCAN+rVV10", "starting_structure": "a measured one from the Crystallography Open Database"}, "values": {"host_band_gap_eV": 1.06, "stable_charges": [1, 0, -1], "transition_levels": [{"charges": "+1/0", "above_valence_band_eV": 0.42, "below_conduction_band_eV": 0.64}, {"charges": "0/-1", "above_valence_band_eV": 0.49, "below_conduction_band_eV": 0.57}], "formation_energy_with_fermi_level_at_valence_band_top_eV": {"+1": 0.15, "0": 0.57, "-1": 1.06}, "formation_energy_with_fermi_level_in_mid_gap_eV": 0.53, "growth_for_these_energies": {"favours_the_defect": "most", "chemical_potentials_from_elements_at_0_K_eV": {"Ge": -0.55, "As": -0.04}, "in_equilibrium_with": ["solid As₄Se₄ from the Materials Project", "solid GeSe₂ from the Materials Project"]}, "unpaired_electrons": {"+1": 0, "0": 1, "-1": 0}, "capture_of_a_carrier": {"charge_before": 0, "captures": "electron", "zero_phonon_line_eV": 0.57, "relaxation_energy_eV": 0.2, "mean_phonon_energy_meV": 20, "huang_rhys_factor": 9.8, "classical_barrier_to_nonradiative_capture_eV": 0.18, "emission_peak_if_radiative_eV": 0.37, "emission_width_at_300_K_eV": 0.24}}, "ground_state": {"method": "r²SCAN+rVV10", "program": "our DFT code", "energy_above_hull_meV_per_atom": 14, "magnetic_order": "none"}, "notes_on_the_results": {"notes": ["Charges from +1 to −1 were calculated, in a supercell of 50 atoms whose images lie 9.5 Å apart. There, at one mean-value k-point, away from Γ, VASP relaxed 26 defect structures with PBEsol, and then, with r²SCAN+rVV10, the best at each charge that the defect held. A relaxation stops, often at its first step in the second functional, once it is predicted to gain under 4 meV more in the first or 8 meV in the second, and that gain is counted. One that runs out of steps may have up to 50 meV left. The size correction (after Kumagai and Oba) uses a static permittivity of 13 to 99 by axis. Each of two sites of As had its own search through the charges. The numbers here are for the site As2, on which the defect costs least in r²SCAN+rVV10, to within 0.05 eV, at a charge of +1.", "Aligned by the mean electrostatic potential, HSE06's valence-band top lies 0.13 eV below r²SCAN+rVV10's, and its conduction-band bottom 0.18 eV above r²SCAN+rVV10's, whose gap is 0.75 eV with the supercell's settings. Unless it is said below, a deep level stays put while those edges move, so its depth changes by that edge's shift.", "With r²SCAN+rVV10, VASP also relaxed the states that are stable or nearly so in a larger supercell, of 100 atoms whose images lie 13.7 Å apart, and corrected them likewise. That changed their energies by +0.09 eV at +1, +0.05 eV at 0 and +0.06 eV at −1. The results include those changes, while the structures, the relaxation that follows a capture and any other state's energy are the first cell's. Counting from the valence-band top, the first cell alone gave (+1/0) at 0.45 eV; (0/−1) at 0.47 eV.", "At a charge of −1, it has 6 Se at 2.62 to 2.84 Å, where As had 6 Se at 2.53 to 2.84 Å. At a charge of 0, with one unpaired electron, it has 6 Se at 2.55 to 2.77 Å, where As had 6 Se at 2.53 to 2.84 Å. At a charge of +1, it has 6 Se at 2.49 to 2.67 Å, where As had 6 Se at 2.53 to 2.84 Å.", "At a charge of 0 the defect can capture an electron from the conduction-band bottom, which frees 0.57 eV. The atoms then move, by 2.0 amu^½ Å in mass-weighted distance, and give 0.20 eV to phonons, so the emission peaks at 0.37 eV. Of that relaxation, 0.07 eV is the correction for the cell's size, mostly for the ions' polarisation beyond it. The motion and its forces are only those within the cell. By the forces that set off that motion, the phonons' mean energy is 20 meV, and so the Huang–Rhys factor is 9.8. That makes the band 0.15 eV wide at half its height in the cold, and 0.24 eV at 300 K. The two states' parabolas cross 0.18 eV up, which is the classical barrier to capture without light. Any error in HSE06's gap passes into these energies. Stiff modes rule the phonons' mean energy, so the Huang–Rhys factor is a lower bound. In our tests in GaN, this method's emission peaks were 0.15 to 0.9 eV too low.", "The levels on the other site are only for information, and are from r²SCAN+rVV10's energies in the first supercell, counted from HSE06's valence-band top. On As1 it costs 0.16 eV less in mid-gap, and has (+1/−1) at 0.14 eV.", "The charge 0 is stable by only 0.03 eV, which is within this method's error, so it may not be stable at all. Only the nearest neighbours are listed, so longer bonds may be left out. An element's sites are numbered in the order in which the structure lists them.", "The remaining notes are on the crystal's structure and ground state.", "The crystal lies 14 meV per atom above another structure of this formula, a measured one (COD 9011471) in space group P2_1/c, whose strongest bonds, judged by their lengths, form layers.", "At its size, the gap in r²SCAN+rVV10 is typically 20 to 40% too narrow, by our tests, and can be under half the real one."]}, "run_times": {"this_property": ["Our DFT code, r²SCAN single point, 2 runs (10 atoms): 6 s (40 k-points) and 14 s (160 k-points) on 4 vCPUs (AMD EPYC).", "Our DFT code, r²SCAN single point with band energies, 2 runs (10 atoms, 108 k-points): 7 s (bands at 67 k-points) and 11 s (bands at 157 k-points) on 16 vCPUs (AMD EPYC).", "Our DFT code, r²SCAN single point with band energies, 5 runs (10 atoms): from 9 s (108 k-points, bands at 10 k-points) to 18 s (108 k-points, bands at 55 k-points) on 4 vCPUs (AMD EPYC), summing to 65 s.", "Our DFT code, HSE06 single point with band energies (10 atoms, 81 k-points, bands at 13 k-points): 4.7 min on 16 vCPUs (AMD EPYC).", "Our DFT code, r²SCAN DFPT Γ-point phonons, permittivity and Born charges with their ground state (10 atoms, 108 k-points, 450-point k-mesh for the density and further k-points of its own for the field's response): 3.0 min on 16 vCPUs (AMD EPYC).", "pydefect, finite-size charge corrections, 28 runs: 2 to 3 s each on 4 vCPUs, summing to 79 s.", "Its runs, timed or not, include those on the perfect crystal, and any on an element, but not those behind its hull of competing phases."]}}